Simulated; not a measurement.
{"formula": "Y5PdTe4", "space_group": "I4/m", "property": "Bader charges", "method": {"name": "r²SCAN+rVV10, with Bader's analysis of the density", "program": "our DFT code", "known_error": "In our tests on over 100 crystals, our DFT code's and VASP's mean charges of an element differed by 0.01 e in the median, and by about 0.3 e at most, in perchlorates, where our DFT code's match a calculation with all the electrons."}, "notes": ["A Bader charge is not an oxidation state: in a salt it's usually smaller, and in an alloy it also counts how the atoms share the space.", "Our own script averages the atoms' charges, and gives any maximum of the density on a bond between two like atoms of a non-metal or metalloid to those atoms.", "Electrons between the atoms, as in an electride, count as an atom's unless the density has a maximum there.", "The values leave out spin–orbit coupling."], "caution": "The crystal's structure or ground state is in some doubt; see the notes after the results.", "values": {"mean_charges_e": {"Y": 1.68, "Pd": -2.44, "Te": -1.49}, "mean_basin_volumes_Å3": {"Y": 17.0, "Pd": 37.4, "Te": 40.3}}, "structure": {"cell": {"a": 9.617, "c": 6.128}, "sites": [["Y", "2a", 0, 0, 0], ["Y", "8h", 0.2294, 0.4043, 0], ["Pd", "2b", 0, 0, 0.5], ["Te", "8h", 0.0889, 0.6923, 0]], "relaxed_in": "r²SCAN+rVV10", "starting_structure": "a calculated one from the Alexandria database"}, "ground_state": {"method": "r²SCAN+rVV10", "program": "our DFT code", "energy_above_hull_meV_per_atom": 30, "magnetic_order": "ferromagnetic", "kind_of_order_is_decided_in_this_method": false}, "notes_on_the_results": {"notes": ["The remaining notes are on the crystal's structure and ground state.", "The magnetic order is undecided, since the lowest states are too close to rank with confidence. DFT often gives a metal weak moments that the real one lacks, so this one's may not be real."]}, "run_times": {"this_property": ["Our DFT code, r²SCAN+rVV10 single point with Bader charges (10 atoms, 320 k-points, spin-polarised): 37 s on 16 vCPUs (AMD EPYC)."]}}